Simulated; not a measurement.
{"formula": "NaSbO3", "space_group": "R-3", "property": "electronic permittivity and Born charges", "method": {"name": "HSE06 perturbation theory, with the ions held, on the structure from r²SCAN", "program": "dft", "known_error": "In our tests of HSE06 on 19 crystals without moments, the electronic permittivity was typically 2% from the measured one, and at worst 35% too low."}, "notes": ["The indices and the reflectance, at normal incidence, hold well below the gap and above the vibrations, and the polarisability is by Clausius and Mossotti's relation. A single permittivity is a mean over directions, and the single index and the reflectance follow from the mean electronic permittivity. The principal indices are listed lowest first, and the birefringence is their spread.", "Tensors have x along a and y in the plane of a and b, and a Born tensor is that of the atom at its site's listed position, with a row for each direction of the field.", "The structure's stability wasn't tested in HSE06.", "The values leave out spin–orbit coupling.", "The remaining notes are on the crystal's structure and ground state.", "The gap in r²SCAN is typically 20 to 30% too narrow, by our tests."], "caution": "The crystal's structure or ground state is in some doubt; see the notes after the results.", "values": {"electronic_permittivity": 3.01, "refractive_index": 1.74, "principal_refractive_indices": [1.601, 1.799, 1.799], "birefringence": 0.198, "reflectance_below_the_gap": 0.072, "electronic_polarisability_Å3_per_formula_unit": 6.21, "electronic_permittivity_tensor": [[3.23, 0, 0], [0, 3.23, 0], [0, 0, 2.56]], "born_charges_e": [{"site": "Na", "mean": 1.16, "tensor": [[1.06, 0.03, 0], [-0.03, 1.06, 0], [0, 0, 1.36]]}, {"site": "Sb", "mean": 4.2, "tensor": [[4.94, 0.01, 0], [-0.01, 4.94, 0], [0, 0, 2.72]]}, {"site": "O", "mean": -1.79, "tensor": [[-2.27, -0.52, 0.05], [-0.49, -1.73, -0.14], [0.14, -0.17, -1.36]]}]}, "measured": ["The measured refractive index is 1.631, for light polarised along c, for white light, on a natural crystal (Olmi and Sabelli, European Journal of Mineralogy, 1994).", "The measured birefringence is 0.21, uniaxial negative, by a rotary compensator, on a natural crystal (Olmi and Sabelli, European Journal of Mineralogy, 1994).", "An index that is measured with visible or near-infrared light lies above its long-wavelength limit, and the more so the nearer the light is to the gap.", "Measured: refractive index 1.75 (powder, commercial grade, about 95% pure)."], "structure": {"cell": {"a": 5.313, "c": 15.901}, "sites": [["Na", "6c", 0, 0, 0.1396], ["Sb", "6c", 0, 0, 0.3393], ["O", "18f", 0.0102, 0.3881, 0.9295]], "relaxed_in": "r²SCAN", "starting_structure": "a measured one from the Crystallography Open Database"}, "ground_state": {"method": "r²SCAN", "program": "dft", "energy_above_hull_meV_per_atom": 0, "magnetic_order": "none"}, "notes_on_the_results": {"notes": ["The remaining notes are on the crystal's structure and ground state.", "Learned potentials relaxed some other structures of this formula and put them higher, and DFT didn't calculate them, so one may still be lower."]}, "run_times": {"this_property": ["HSE06 single point (10 atoms, 25 k-points): 7 s on 16 vCPUs (Intel Xeon).", "HSE06 DFPT permittivity and Born charges with their ground state (10 atoms, 25 k-points, further k-points of its own for the field's response): 26 s on 16 vCPUs (Intel Xeon).", "Together these used 8.8 vCPU-minutes."]}}